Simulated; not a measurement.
{"formula": "Sr(OH)Cl", "space_group": "P6_3mc", "property": "Seebeck coefficient against doping and temperature", "of": {"carriers": "holes"}, "method": {"name": "Boltzmann equation at a constant relaxation time, on r²SCAN's bands with spin–orbit coupling", "program": "The DFT code and BoltzTraP2 26.3.1", "known_error": "In our only tests with gaps over 1 eV in r²SCAN, on three oxides and TiCoSb, whose gaps reach 2.2 eV, it fell short of all 14 measured coefficients, typically by a third. Our checks add no k-points between the lines that a note describes, so a value can occasionally be off by several times what they show, above all where many bands cross near an edge, as in a supercell."}, "notes": ["Each mass is that of one parabolic band with as many holes and the same conductivity or Seebeck coefficient.", "The values without an axis are for grains of all orientations side by side.", "While one sign of carrier conducts, the coefficient depends on how the relaxation time changes with energy, and not on its length. The second set of values has scattering in proportion to the density of states, which in doped crystals missed measurements by more, nearly always falling short, and sometimes had the wrong sign.", "Doping only moves the Fermi level in the static crystal's bands, which is crude at 10²¹ per cm³. Phonon drag and polarons are left out, and whether the crystal can be so doped or so heated isn't calculated.", "The remaining notes are on the crystal's structure and ground state.", "The gap in r²SCAN is typically 20 to 30% too narrow, by our tests."], "caution": "Some of these results are doubtful; see the notes after them.", "values": {"net_doping_per_cm3": [1e+18, 1e+19, 1e+20, 1e+21], "seebeck_coefficient_microvolt_per_K": {"300 K": [887, 689, 490, 292], "600 K": [931, 732, 534, 335], "900 K": [949, 750, 552, 352]}, "seebeck_coefficient_with_scattering_by_density_of_states_microvolt_per_K": {"300 K": [856, 657, 460, 273], "600 K": [941, 743, 544, 347], "900 K": [965, 767, 568, 370]}, "seebeck_coefficient_by_axis_microvolt_per_K": {"a": {"300 K": [884, 686, 487, 290], "600 K": [936, 737, 539, 340], "900 K": [950, 752, 553, 354]}, "c": {"300 K": [889, 691, 492, 293], "600 K": [928, 729, 531, 332], "900 K": [948, 749, 551, 352]}}, "conductivity_over_relaxation_time_1e18_per_ohm_m_s": {"300 K": [0.0023, 0.023, 0.23, 2.3], "600 K": [0.0019, 0.019, 0.19, 1.9], "900 K": [0.0017, 0.017, 0.17, 1.7]}, "conductivity_over_relaxation_time_by_axis_1e18_per_ohm_m_s": {"a": {"300 K": [0.0013, 0.013, 0.13, 1.3], "600 K": [0.0011, 0.011, 0.11, 1.1], "900 K": [0.001, 0.01, 0.1, 1.0]}, "c": {"300 K": [0.0043, 0.043, 0.43, 4.2], "600 K": [0.0035, 0.035, 0.35, 3.5], "900 K": [0.0031, 0.031, 0.31, 3.0]}}, "fermi_level_below_the_valence_band_top_eV": {"300 K": [-0.21, -0.15, -0.09, -0.03], "600 K": [-0.46, -0.34, -0.22, -0.1], "900 K": [-0.73, -0.55, -0.37, -0.19]}, "conductivity_mass_in_electron_masses": {"300 K": [12, 12, 12, 12], "600 K": [15, 15, 15, 15], "900 K": [17, 17, 17, 17]}, "seebeck_mass_in_electron_masses": {"300 K": [21, 21, 21, 21], "600 K": [15, 15, 15, 14], "900 K": [11, 11, 11, 11]}, "highest_power_factor_over_relaxation_time_1e10_W_per_m_K2_s": {"300 K": 19, "600 K": 21, "900 K": 21}, "doping_at_that_power_factor_per_cm3": {"300 K": 1e+21, "600 K": 1e+21, "900 K": 1e+21}, "seebeck_coefficient_at_that_power_factor_microvolt_per_K": {"300 K": 292, "600 K": 335, "900 K": 352}, "gap_of_these_bands_eV": 5.69}, "structure": {"cell": {"a": 4.152, "c": 9.944}, "sites": [["Sr", "2b", "1/3", "2/3", 0], ["O", "2a", 0, 0, 0.066], ["H", "2a", 0, 0, 0.1631], ["Cl", "2b", "1/3", "2/3", 0.3124]], "relaxed_in": "r²SCAN", "starting_structure": "a calculated one from the Materials Project"}, "ground_state": {"method": "r²SCAN", "program": "dft", "energy_above_hull_meV_per_atom": 0, "magnetic_order": "none"}, "notes_on_the_results": {"notes": ["The holes are so heavy that they may hop rather than move in bands, which the calculation assumes.", "The bands have a gap of 5.69 eV, against a gap of 5.71 eV without spin–orbit coupling.", "Within 0.3 eV of their top, the valence bands have maxima at Γ (one valley), at H (2 valleys, 0.01 eV lower), at H (2 valleys, 0.03 eV lower), at Γ (one valley, 0.06 eV lower) and further off at other points. Valleys with a barrier of under 15 meV between them count as one. Where two bands cross, the interpolation can make the crossing look like a valley.", "The sums count the calculated bands' states within 1.2 eV of the band edges, with BoltzTraP2's limit on the Fermi function's argument (fd._FD_XMAX) set to 60. For the second set, our script finds the mean squared velocity at each energy in bins of 0.005 meV, on up to eight randomly shifted k-meshes.", "BoltzTraP2 interpolated the bands from 207 k-points that symmetry leaves distinct, and misses further points near the edges by about 1 meV. The crystal's lattice planes lie up to 9.9 Å apart, so each k-point near a band edge was put on a line of 16 across the zone, at right angles to those planes. As a check, the sums were repeated with lines of half as many, and with a Fourier series that is smoother from one line to the next, each time with other random shifts. That changes the given tables of Seebeck coefficients and conductivities by 4% or less, with a coefficient's size taken as at least 86 μV/K and at most 500.", "The highest power factor is sought among the dopings of 10¹⁷ to 10²¹ per cm³ that give the coefficient the carriers' own sign, and leave the Fermi level within 0.5 eV of the gap. At 300, 600 and 900 K it is still rising at one of those limits."]}, "run_times": {"this_property": ["r²SCAN+SOC single point with band energies, 2 runs (8 atoms, 108 k-points): 10 s (bands at 36 k-points) and 24 s (bands at 67 k-points) on 16 vCPUs (Intel Xeon).", "r²SCAN+SOC single point with band energies (8 atoms, 108 k-points, bands at 3 k-points): 19 s on 4 vCPUs (Intel Xeon).", "r²SCAN+SOC single point with band energies (8 atoms, 108 k-points, bands at 139 k-points): 50 s on 4 vCPUs (Intel Xeon).", "BoltzTraP2, band interpolation and Boltzmann transport, 3 runs (8 atoms, 24 bands): from 32 s (207 irreducible k-points) to 35 s (123 irreducible k-points) on 4 vCPUs (AMD EPYC), summing to 1.7 min.", "BoltzTraP2, band interpolation and search for valleys (8 atoms, 24 bands, 74 irreducible k-points): 3 s on 4 vCPUs (AMD EPYC).", "Together these used 21 vCPU-minutes."]}}